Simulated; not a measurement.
{"formula": "NiPd6Cu", "space_group": "P4/mmm", "property": "magnetic moments under pressure", "method": {"name": "r²SCAN, from cells of slightly less and more volume with the shape and atoms relaxed, at 0 K", "program": "dft", "known_error": "In our tests of r²SCAN on three strongly magnetic metals, the net moment's fall with pressure was within 12% of the measured one in two of them, but three times too small in YFe₂, and in 29 crystals whose d ln m/d ln V was 1 or more, another meta-GGA found no magnetic order in half, and typically differed by a factor of two in the rest."}, "notes": ["The remaining notes are on the crystal's structure and ground state.", "r²SCAN can give a metal moments that are too large, or that the real one lacks, and can choose the wrong order."], "caution": "Some of these results are doubtful; see the notes after them.", "structure": {"cell": {"a": 3.844, "c": 7.631}, "sites": [["Ni", "1a", 0, 0, 0], ["Pd", "1c", 0.5, 0.5, 0], ["Pd", "1d", 0.5, 0.5, 0.5], ["Pd", "4i", 0, 0.5, 0.2479], ["Cu", "1b", 0, 0, 0.5]], "relaxed_in": "r²SCAN", "starting_structure": "a calculated one from the Alexandria database"}, "values": {"log_moment_slope_with_log_volume": 1.57, "hydrostatic_bulk_modulus_GPa": 180}, "ground_state": {"method": "r²SCAN", "program": "dft", "energy_above_hull_meV_per_atom": 29, "magnetic_order": "ferromagnetic"}, "notes_on_the_results": {"notes": ["With 2% less and more volume (steps of 0.02 in ln V), and the shape and atoms relaxed, in the same magnetic order, the pressure changes by +3.80 and −3.41 GPa, which is a bulk modulus of 180 GPa. Each 1% of volume changes a by 0.34% and c by 0.32%.", "The integral of the spin density's size, which is 0.38 μB per atom, changes by −3.24% when squeezed and by +3.05% when stretched, so d ln m/d ln V is 1.57. The net moment changes by −0.082 and +0.076 μB per formula unit.", "Its elastic constants didn't settle whether the structure is mechanically stable, and these results are for it with its symmetry kept."]}, "run_times": {"this_property": ["r²SCAN relaxation in a fixed cell, 7 runs (8 atoms, 810 k-points, spin-polarised): from 34 s (1 step) to 70 s (2 steps) on 16 vCPUs (AMD EPYC), summing to 6.5 min."]}}